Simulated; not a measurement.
{"formula": "Na2In2SiS6", "space_group": "Cc", "property": "relaxed structure and ground state", "method": {"name": "r²SCAN", "program": "dft", "in_general": "The crystal is relaxed with density functional theory in a plane-wave PAW code, using r²SCAN, a meta-GGA functional, with spin. DFT starts from a learned potential's guess (PET-MAD or PET-OMat) where that lies near the starting structure, and from the starting structure too where the guess goes far. A few collinear magnetic orders are tried wherever a moment survives, and the relaxation keeps the starting symmetry unless such an order lowers it. All this is at 0 K, for perfectly ordered crystals, without zero-point energy, spin–orbit coupling, a Hubbard U or long-range dispersion forces."}, "structure": {"cell": {"a": 12.023, "b": 7.901, "c": 12.318, "beta": 108.26}, "sites": [["Na", "4a", 0, 0.0718, 0], ["Na", "4a", 0.2199, 0.2915, 0.6811], ["In", "4a", 0.0433, 0.4116, 0.3175], ["In", "4a", 0.3606, 0.0524, 0.0157], ["Si", "4a", 0.2978, 0.2176, 0.2592], ["S", "4a", 0.0235, 0.279, 0.4901], ["S", "4a", 0.2235, 0.0071, 0.3188], ["S", "4a", 0.2243, 0.2354, 0.079], ["S", "4a", 0.256, 0.4432, 0.3359], ["S", "4a", 0.421, 0.2045, 0.6333], ["S", "4a", 0.4841, 0.2181, 0.3083]], "relaxed_in": "r²SCAN", "starting_structure": "a measured one from the Crystallography Open Database", "before_relaxation": {"space_group": "Cc", "cell": {"a": 11.983, "b": 7.786, "c": 12.126, "beta": 108.15}, "sites": [["Na", "4a", 0, 0.0696, 0], ["Na", "4a", 0.2175, 0.3169, 0.661], ["In", "4a", 0.0348, 0.4168, 0.3085], ["In", "4a", 0.3516, 0.0585, 0.0054], ["Si", "4a", 0.2909, 0.22, 0.2539], ["S", "4a", 0.0159, 0.2791, 0.4813], ["S", "4a", 0.216, 0.0031, 0.3085], ["S", "4a", 0.2194, 0.2454, 0.0715], ["S", "4a", 0.2478, 0.4441, 0.3333], ["S", "4a", 0.4147, 0.1982, 0.623], ["S", "4a", 0.4765, 0.2237, 0.3024]]}}, "values": {"volume_Å3_per_atom": 25.26, "density_g_per_cm3": 2.96, "formation_energy_eV_per_atom": -1.029, "cohesive_energy_eV_per_atom": 3.7, "band_gap_eV": 2.85, "least_direct_gap_eV": 2.85, "magnetic_order": "none"}, "measured": ["Measured at an unlisted temperature: a = 11.983 Å, b = 7.786 Å, c = 12.126 Å and β = 108.15° (Yohannan and Vidyasagar, Journal of Solid State Chemistry, 2016; COD 1561502). The relaxed volume is 3.4% larger. In the measured cell, the relaxed fractional coordinates put every atom within 0.26 Å of its measured place."], "notes_on_the_results": {"notes": ["Relaxed Na₂In₂SiS₆: space group Cc, 22 atoms in the primitive cell, 25.26 Å³ per atom, 2.96 g/cm³", "Neighbours: Na1 has 5 S at 2.77 to 3.00 Å [distorted NaS₅ trigonal bipyramid]. Na2 has 4 S at 2.75 to 2.90 Å [NaS₄ tetrahedron, angles 94 to 121°]. In1 and In2 have 4 S at 2.45 to 2.52 Å [InS₄ tetrahedron, angles 97 to 117°]. Si has 4 S (2 at 2.12, 1 at 2.13 and 1 at 2.15 Å) [SiS₄ tetrahedron, angles 104 to 115°]. S1 and S5 have 2 In at 2.45 to 2.47 Å (100 to 102° apart) and 2 Na at 2.75 to 2.79 Å. S2, S3 and S6 have 1 Si at 2.12 to 2.13 Å, 1 In at 2.49 to 2.52 Å (Si–S–In 101 to 106°) and 1 Na at 2.84 to 2.90 Å. S4 has 1 Si at 2.15 Å, 1 In at 2.51 Å and 2 Na at 2.77 and 3.00 Å. The shortest In–Si distance is 3.56 Å, Na–Si 3.60 Å, In–In 3.77 Å and Na–In 3.88 Å.", "DFT ends in this structure both from the starting structure and from a learned potential's guess.", "Formation energy: −1.029 eV per atom, from bcc Na (space group Im-3m), tetragonal In (space group I4/mmm), Si (space group Fd-3m) and orthorhombic S₈ (space group Fddd).", "Magnetism: no moments survive from a start with parallel spins.", "Band gap (r²SCAN): 2.85 eV, direct, at Γ."]}, "run_times": {"this_calculation": ["The learned potential PET-MAD, first guess at the structure, which DFT may not use (22 atoms): 13 s on 4 vCPUs (AMD EPYC).", "r²SCAN single point, 3 runs (22 atoms): from 14 s to 22 s (both of those: 24 k-points, spin-polarised) on 16 vCPUs (Intel Xeon), summing to 54 s.", "r²SCAN relaxation, 2 runs (22 atoms, 6 steps): 11 s (15 k-points) and 20 s (24 k-points) on 16 vCPUs (Intel Xeon).", "r²SCAN single point with band energies (22 atoms, 24 k-points, bands at 50 k-points): 26 s on 16 vCPUs (Intel Xeon).", "r²SCAN single point with band energies (22 atoms, 24 k-points, bands at 5 k-points): 14 s on 4 vCPUs (AMD EPYC).", "Together these used 31 vCPU-minutes."]}}